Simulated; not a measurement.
{"formula": "Cs2NaCeCl6", "space_group": "Fm-3m", "property": "magnetic ordering temperature, exchange couplings and magnons", "method": {"name": "r²SCAN+U (U = 1 eV on Ce) fit to collinear orders' energies, with a classical Monte Carlo", "program": "The DFT code and UppASD 6.0.2", "known_error": "Our tests had too few crystals with such spins to give its error."}, "notes": ["These values belong to the calculated collinear order, which may well not be the real one, and another order would have others.", "The couplings are from the energies of collinear orders, with the relaxed crystal held. 8 runs were made, in cells of up to 40 atoms. The k-meshes have 9 to 27 points.", "The remaining notes are on the crystal's structure and ground state.", "In our tests on UO₂, CeO₂ and CeF₃, the gap in r²SCAN+U was about 1 to 3 eV too narrow (against the measured gaps in Chen and Kaltsoyannis, J. Phys. Chem. C 126, 11426, 2022; Lukens et al., Chemical Science, 2023; and Itoh et al., Journal of Luminescence, 2009).", "r²SCAN+U can choose the wrong magnetic order, or give one to a crystal that really has none."], "caution": "Some of these results are doubtful; see the notes after them.", "structure": {"cell": {"a": 10.963}, "sites": [["Cs", "8c", 0.25, 0.25, 0.25], ["Na", "4a", 0, 0, 0], ["Ce", "4b", 0.5, 0.5, 0.5], ["Cl", "24e", 0.2497, 0, 0]], "relaxed_in": "r²SCAN+U (U = 1 eV on Ce)", "starting_structure": "a calculated one from the Materials Project"}, "values": {"curie_temperature_K": null}, "ground_state": {"method": "r²SCAN+U", "program": "dft", "energy_above_hull_meV_per_atom": 0, "magnetic_order": "ferromagnetic", "kind_of_order_is_decided_in_this_method": false}, "notes_on_the_results": {"notes": ["Because of the f moments of Ce, none of the figures below is given as a value.", "They are fitted to E = −Σ J e·e over pairs of unit vectors, so a positive J favours parallel spins. There is 1 coupling, out to 7.8 Å, which takes in those of longer bonds. The fit misses the energies by 0.00 meV per spin, where those energies span 0.02 meV per spin. The spins are Ce 1.0 μB, by the orders' net moments. Spin–orbit coupling is left out, and the functional describes the f moments of Ce badly, so what follows may be far from the truth.", "No coupling reaches 0.01 meV, so its spins are as good as free, and there are no values.", "The remaining notes are on the crystal's structure and ground state.", "The magnetic order is undecided, since the lowest states are too close to rank with confidence. The spins lie 7.8 Å or more apart and hardly couple, so they would be paramagnetic at all but the lowest temperatures."]}, "run_times": {"this_property": ["r²SCAN+U single point, 4 runs (20 atoms, spin-polarised): from 31 s (3×3×3 k-mesh) to 56 s (25 k-points) on 4 vCPUs (AMD EPYC), summing to 2.9 min.", "r²SCAN+U single point, 4 runs (40 atoms, spin-polarised): from 36 s (9 k-points) to 60 s (18 k-points) on 16 vCPUs (AMD EPYC), summing to 3.3 min.", "Together these used 64 vCPU-minutes."]}}